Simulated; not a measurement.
{"formula": "Cu2CdSnSe4", "space_group": "I-42m", "property": "the band gap in LAK, TASK, mTASK or HLE17, semilocal stand-ins for a hybrid", "method": {"name": "a meta-GGA made for gaps, starting from the crystal as relaxed in r²SCAN", "program": "VASP 6.6.1", "settings": {"functional": "mTASK"}, "run_in": "mTASK", "in_general": "Each meta-GGA is self-consistent on the ground state's structure and magnetic order, without spin–orbit coupling. In our tests against measured gaps, mean errors for s–p semiconductors and wide-gap insulators were: TASK +0.1 and −0.5 eV, mTASK +0.4 and +0.5, LAK −0.2 and −2.4, HLE17 −0.3 and −1.7, and r²SCAN −0.6 and −2.5. All were low for oxides with empty d shells, and TASK averaged −0.7 in oxides and fluorides. VASP gives the levels, and our own scripts find the band edges. Any check in GPAW calls Libxc through a wrapper of our own for LAK and HLE17, and makes some of its PAW files afresh."}, "structure": {"cell": {"a": 5.853, "c": 11.467}, "sites": [["Cu", "4d", 0, 0.5, 0.25], ["Cd", "2a", 0, 0, 0], ["Sn", "2b", 0, 0, 0.5], ["Se", "8i", 0.2441, 0.2441, 0.3595]], "relaxed_in": "r²SCAN", "starting_structure": "a measured one from the Crystallography Open Database"}, "values": {"band_gap_in_mTASK_in_eV": 0.38, "excess_of_the_least_direct_gap_over_the_band_gap_in_mTASK_in_eV": 0}, "notes_on_the_results": {"notes": ["Band gap in mTASK, by VASP, on the structure that r²SCAN gave: 0.38 eV, direct, at Γ.", "Band gap in r²SCAN itself, by our DFT code in the ground state: none, or under 0.05 eV, as the valence and conduction bands touch or nearly do. The valence bands' top is at a point near k = (0.02, 0, 0.01), and the conduction bands' bottom at Γ. The bands cross or nearly do, for instance at Γ. Here k is in the reciprocal axes of the conventional cell."]}, "run_times": {"this_calculation": ["VASP, mTASK ground state and band-edge search (8 atoms, 147 k-points): 2.9 min on 16 vCPUs (Intel Xeon)."]}}